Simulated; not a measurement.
{"formula": "K4ZrTe4", "space_group": "P4_2/nmc", "property": "phonon spectrum", "method": {"name": "harmonic phonons by finite displacements in r²SCAN+rVV10", "program": "The DFT code for the forces and phonopy 4.13 for the interpolation, with our own scripts for the force constants and sums", "known_error": "In our tests of r²SCAN on insulators without moments, the highest optical frequency at Γ, without any longitudinal shift, was typically 1.3% from the measured one (91 crystals) and the entropy at 298 K 1.2% (62), with nine in ten within about 6 and 4%, but one soft polar mode was 30% too low."}, "notes": ["The force constants are from frozen waves at 6 distinct wavevectors, on a superlattice that is at least 15 Å across.", "The LO–TO splitting is from Born charges and ε∞ found by perturbation theory with r²SCAN.", "The optical frequencies at Γ are without the shift of the longitudinal modes.", "The sums over the modes are given whether or not the crystal survives to each temperature, and leave out anharmonicity and thermal expansion.", "An instability between the calculated wavevectors could be missed, as could a weak one to a uniform strain.", "The Debye temperature is that of a Debye spectrum with the same mean frequency, and can lie far from the usual one, which rests on the sound waves.", "The dispersion's lines are in the reciprocal axes of the conventional cell, and run from Γ up to the wave that doubles the primitive cell. A point with * is interpolated, which is least sure for the lowest branches, and can make a real mode imaginary. At ζ = 0 the longitudinal modes have their shift for that direction.", "The values leave out spin–orbit coupling.", "The remaining notes are on the crystal's structure and ground state.", "The gap in r²SCAN+rVV10 is typically 20 to 30% too narrow, by our tests."], "values": {"has_imaginary_modes": false, "highest_frequency_cm-1": 246, "optical_frequencies_at_gamma_cm-1": [20, 27, 27, 31, 40, 40, 45, 53, 53, 56, 58, 64, 68, 68, 69, 71, 71, 71, 82, 86, 86, 88, 89, 90, 90, 91, 92, 98, 98, 100, 102, 102, 104, 104, 109, 109, 110, 115, 115, 118, 121, 121, 126, 162, 164, 236, 236, 238, 239, 240, 240], "highest_longitudinal_frequency_at_gamma_cm-1": 246, "frequencies_at_zone_boundary_cm-1": {"M": [17, 17, 19, 19, 32, 32, 39, 39, 49, 49, 49, 49, 55, 55, 68, 68, 68, 68, 70, 70, 70, 70, 87, 87, 89, 89, 90, 90, 92, 92, 101, 101, 101, 101, 102, 102, 106, 106, 112, 112, 120, 120, 121, 121, 122, 122, 163, 163, 235, 235, 236, 236, 245, 245], "X": [19, 19, 31, 31, 34, 34, 39, 39, 39, 39, 42, 42, 59, 59, 60, 60, 69, 69, 70, 70, 75, 75, 87, 87, 88, 88, 92, 92, 95, 95, 97, 97, 99, 99, 105, 105, 107, 107, 112, 112, 113, 113, 122, 122, 129, 129, 163, 163, 236, 236, 238, 238, 244, 244], "Z": [19, 19, 20, 20, 34, 34, 35, 35, 39, 39, 42, 42, 51, 51, 61, 61, 61, 61, 73, 73, 74, 74, 89, 89, 92, 92, 93, 93, 97, 97, 98, 98, 102, 102, 106, 106, 110, 110, 113, 113, 116, 116, 118, 118, 132, 132, 165, 165, 235, 235, 240, 240, 243, 243], "R": [22, 22, 26, 26, 34, 34, 38, 38, 44, 44, 45, 45, 51, 51, 57, 57, 62, 62, 68, 68, 73, 73, 90, 90, 94, 94, 95, 95, 96, 96, 99, 99, 100, 100, 106, 106, 107, 107, 114, 114, 115, 115, 123, 123, 127, 127, 165, 165, 237, 237, 239, 239, 242, 242], "A": [26, 26, 26, 26, 38, 38, 41, 41, 41, 41, 43, 43, 47, 47, 62, 62, 67, 67, 67, 67, 69, 69, 88, 88, 94, 94, 94, 94, 98, 98, 102, 102, 102, 102, 104, 104, 104, 104, 111, 111, 120, 120, 122, 122, 122, 122, 165, 165, 238, 238, 240, 240, 240, 240]}, "dispersion_cm-1": {"(ζ, 0, 0)": {"ζ = 0": [0, 0, 0, 20, 27, 27, 31, 40, 40, 45, 53, 53, 56, 58, 64, 68, 68, 69, 71, 71, 71, 82, 86, 88, 89, 90, 90, 90, 91, 92, 97, 98, 100, 102, 104, 104, 106, 109, 109, 109, 115, 118, 121, 121, 126, 132, 162, 164, 236, 238, 239, 240, 240, 246], "ζ = 1/4*": [9, 16, 22, 26, 27, 30, 34, 38, 42, 42, 49, 50, 57, 58, 63, 66, 67, 69, 71, 71, 72, 80, 87, 88, 88, 89, 91, 92, 92, 95, 96, 97, 100, 101, 104, 105, 107, 108, 110, 110, 114, 116, 121, 121, 127, 131, 162, 164, 237, 237, 237, 239, 242, 246], "ζ = 1/2": [19, 19, 31, 31, 34, 34, 39, 39, 39, 39, 42, 42, 59, 59, 60, 60, 69, 69, 70, 70, 75, 75, 87, 87, 88, 88, 92, 92, 95, 95, 97, 97, 99, 99, 105, 105, 107, 107, 112, 112, 113, 113, 122, 122, 129, 129, 163, 163, 236, 236, 238, 238, 244, 244]}, "(ζ, ζ, 0)": {"ζ = 0": [0, 0, 0, 20, 27, 27, 31, 40, 40, 45, 53, 53, 56, 58, 64, 68, 68, 69, 71, 71, 71, 82, 86, 88, 89, 90, 90, 90, 91, 92, 97, 98, 100, 102, 104, 104, 106, 109, 109, 109, 115, 118, 121, 121, 126, 132, 162, 164, 236, 238, 239, 240, 240, 246], "ζ = 1/4*": [12, 13, 23, 30, 31, 35, 37, 37, 39, 42, 45, 52, 56, 59, 61, 65, 68, 69, 70, 71, 72, 77, 87, 88, 89, 89, 90, 92, 93, 95, 96, 98, 100, 102, 104, 105, 106, 107, 111, 112, 113, 121, 121, 122, 126, 127, 163, 164, 236, 236, 236, 238, 243, 246], "ζ = 1/2": [17, 17, 19, 19, 32, 32, 39, 39, 49, 49, 49, 49, 55, 55, 68, 68, 68, 68, 70, 70, 70, 70, 87, 87, 89, 89, 90, 90, 92, 92, 101, 101, 101, 101, 102, 102, 106, 106, 112, 112, 120, 120, 121, 121, 122, 122, 163, 163, 235, 235, 236, 236, 245, 245]}, "(0, 0, ζ)": {"ζ = 0": [0, 0, 0, 20, 27, 27, 31, 40, 40, 45, 53, 53, 56, 58, 64, 68, 68, 69, 71, 71, 71, 82, 86, 86, 88, 90, 90, 91, 92, 97, 98, 100, 101, 102, 102, 104, 104, 109, 109, 109, 115, 115, 118, 121, 126, 138, 162, 164, 236, 236, 238, 240, 240, 246], "ζ = 1/4*": [12, 12, 24, 24, 26, 27, 34, 40, 40, 42, 44, 44, 55, 57, 63, 63, 64, 64, 73, 73, 73, 78, 88, 89, 89, 91, 92, 92, 95, 97, 99, 99, 100, 101, 102, 108, 108, 108, 111, 111, 115, 115, 117, 120, 128, 135, 164, 164, 236, 236, 240, 240, 240, 245], "ζ = 1/2": [19, 19, 20, 20, 34, 34, 35, 35, 39, 39, 42, 42, 51, 51, 61, 61, 61, 61, 73, 73, 74, 74, 89, 89, 92, 92, 93, 93, 97, 97, 98, 98, 102, 102, 106, 106, 110, 110, 113, 113, 116, 116, 118, 118, 132, 132, 165, 165, 235, 235, 240, 240, 243, 243]}}, "density_of_states": {"bin_width_cm-1": 20, "percent_of_modes": [2, 13, 12, 13, 19, 18, 7, 0, 4, 0, 0, 7, 4]}, "mean_frequency_cm-1": 99, "mean_frequency_by_element_cm-1": {"K": 97, "Zr": 185, "Te": 78}, "debye_temperature_of_the_mean_frequency_K": 189, "widest_gap_cm-1": 70, "branch_groups": [{"branches": 46, "range_cm-1": [0, 138], "kinetic_energy_percent": {"K": 52, "Te": 44}}, {"branches": 2, "range_cm-1": [162, 165], "kinetic_energy_percent": {"Te": 92}}, {"branches": 6, "range_cm-1": [235, 246], "kinetic_energy_percent": {"Zr": 70, "Te": 28}}], "zero_point_energy_meV_per_atom": 18.3, "vibrational_free_energy_meV_per_atom": {"50 K": 16, "100 K": 7, "200 K": -26, "298 K": -71, "600 K": -252, "1000 K": -553}, "vibrational_entropy_J_per_K_mol_atoms": {"50 K": 11.0, "100 K": 23.4, "200 K": 38.9, "298 K": 48.5, "600 K": 65.7, "1000 K": 78.4}, "isochoric_heat_capacity_J_per_K_mol_atoms": {"50 K": 14.4, "100 K": 20.6, "200 K": 23.6, "298 K": 24.3, "600 K": 24.8, "1000 K": 24.9}, "isochoric_specific_heat_at_298_K_J_per_g_K": 0.289, "mean_on_site_force_constant_N_per_m": {"K": 23, "Zr": 222, "Te": 72}, "rms_displacement_along_one_axis_at_298_K_Å": {"K": 0.196, "Zr": 0.142, "Te": 0.182}, "rms_displacement_along_one_axis_at_0_K_Å": {"K": 0.072, "Zr": 0.043, "Te": 0.051}, "rms_displacement_by_axis_at_298_K_Å": {"K": {"c": 0.214, "perpendicular to c": 0.186}, "Zr": {"c": 0.146, "perpendicular to c": 0.139}, "Te": {"c": 0.201, "perpendicular to c": 0.171}}}, "structure": {"origin_choice": 2, "cell": {"a": 9.932, "c": 7.55}, "sites": [["K", "8g", 0.25, 0.0253, 0.5837], ["Zr", "2a", 0.75, 0.25, 0.75], ["Te", "8g", 0.25, 0.5232, 0.0449]], "relaxed_in": "r²SCAN+rVV10", "starting_structure": "a calculated one from the Alexandria database"}, "ground_state": {"method": "r²SCAN+rVV10", "program": "dft", "energy_above_hull_meV_per_atom": 0, "magnetic_order": "none"}, "notes_on_the_results": {"notes": ["The zone's boundary is listed only where a wave doubles the cell. The softest mode there has 72% of its kinetic energy on Te, 17% on K and 11% on Zr, and moves the atoms mostly along c."]}, "run_times": {"this_property": ["r²SCAN+rVV10 single point (18 atoms, 32 k-points): 53 s on 4 vCPUs (Intel Xeon).", "r²SCAN+rVV10 single point, 39 runs: from 20 s (18 atoms, 32 k-points) to 81 s (36 atoms, 16 k-points) on 16 vCPUs (Intel Xeon), summing to 28 min.", "r²SCAN DFPT permittivity and Born charges with their ground state (18 atoms, 24 k-points, further k-points of its own for the field's response): 17 s on 16 vCPUs (Intel Xeon).", "phonopy, phonon spectrum and thermal properties from given force constants (18 atoms): 3 s on 4 vCPUs (Intel Xeon).", "phonopy, phonon density of states from given force constants (18 atoms): 2 s on 4 vCPUs (Intel Xeon).", "phonopy, phonon dispersion from given force constants (18 atoms): 1 s on 4 vCPUs (Intel Xeon).", "Together these used 7.6 vCPU-hours."]}}